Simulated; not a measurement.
{"formula": "TaAgAu4", "space_group": "P4/mmm", "property": "optical response and colour of a metal", "method": {"name": "r²SCAN", "program": "dft", "known_error": "In our tests on 21 metals, its reflectance near 633 nm missed the measured one by 4 percentage points in the median, but by 19 to 28 in copper, TiN and AuAl₂, and in an earlier test by 38 in VN."}, "notes": ["The spectrum is that of independent particles, without local fields or spin–orbit coupling. The free electrons' damping isn't calculated, but taken as 0.1 eV. The transitions between bands are smeared by 0.1 eV, and their lifetimes, which would smooth peaks and dips, are left out.", "A reflectance is a flat surface's at normal incidence, and the colour is that of its mirror reflection in daylight. They and ε are means over polarisations. The film is free-standing and has that mean ε, and the sunlight is AM1.5G. The sphere is far smaller than the wavelength, and a value for a range is a mean over photon energy. The dip is the lowest clear local minimum from 390 to 750 nm, and its place is only rough.", "r²SCAN puts the filled d bands of Au too high, so any transitions from them begin too low, in a true metal by some tenths of an eV.", "The lowest plasmon is taken as the first energy at which ε₁ rises through zero with an ε₂ under 2, or under 5 if that zero is sharp. The strongest peak of energy loss can lie far higher. Over 8 eV ε₁ often grazes zero, so the plasmon can be many eV wide, and another zero could have counted. Its energy hasn't been tested against measurement."], "values": {"unscreened_plasma_energy_of_free_electrons_eV": 6.01, "least_unscreened_plasma_energy_over_polarisations_eV": 4.69, "polarisation_of_plasmon_and_onset": "across c", "lowest_plasmon_eV": 11.17, "interband_onset_eV": null, "reflectance_percent": {"450 nm": 47, "550 nm": 63, "633 nm": 73, "650 nm": 73}, "permittivity_at_633_nm": {"ε1": -15, "ε2": 14}, "dip_in_reflectance": {"wavelength_nm": 460, "reflectance_percent": 46}, "interband_ε2": {"0.5 eV": 60, "0.75 eV": 58, "1 eV": 53, "1.25 eV": 32, "1.5 eV": 28, "2 eV": 13, "3 eV": 12, "5 eV": 6.1}, "plasmonic_quality_−ε1/ε2_at_633_nm": 1.0, "colour_CIELAB": {"L*": 83, "a*": 5, "b*": 15, "C*": 16}, "sunlight_absorbed_by_an_opaque_piece_percent": 31, "daylight_through_a_10_nm_film_percent": 35, "width_of_hyperbolic_range_eV": 0.0, "absorption_of_a_small_sphere_in_water_um2_per_um3": {"400 to 700 nm": 21, "700 to 1350 nm": 3.2}, "mean_interband_ε2_from_800_to_2500_nm": 46}, "structure": {"cell": {"a": 2.928, "c": 12.198}, "sites": [["Ta", "1a", 0, 0, 0], ["Ag", "1d", 0.5, 0.5, 0.5], ["Au", "2g", 0, 0, 0.3338], ["Au", "2h", 0.5, 0.5, 0.1609]], "relaxed_in": "r²SCAN", "starting_structure": "a calculated one from the Alexandria database"}, "ground_state": {"method": "r²SCAN", "program": "dft", "energy_above_hull_meV_per_atom": 14, "magnetic_order": "none"}, "notes_on_the_results": {"notes": ["The free electrons' plasma energy is 6.01 eV (6.6 across c and 4.7 along c). The plasmon is given for light polarised across c, where the crystal conducts best. That polarisation's ε₁ first rises through zero at 7.16 eV, but with an ε₂ of 4.2 that is too damped to count as a plasmon. With such a loss a zero counts only if its width is under a fifth of its energy, and this one's width is more than that energy. The lowest zero that is sharp, or has little loss, is the plasmon at 11.17 eV.", "Up to 8 eV, the mean ε₂ of the transitions between bands has a local peak of 13 at 2.9 eV. For light polarised across c, the ε₂ of the transitions between bands is already over 1 at 0.3 eV, the lowest energy that is looked at, so no onset is given. A clear window, in which it stays under 1 just above the plasmon, is looked for only where the plasmon lies under 5 eV.", "At 633 nm, depending on the polarisation, it reflects 72% across c and 75% along c, a contrast of 3 points.", "Between 0.5 and 5 eV, a small sphere of it in water absorbs with its most prominent peak at 2.44 eV, where its cross-section for each volume is 29 μm² per μm³ and ε is −3.6 + 7.4i for the polarisation that absorbs most. By 5 eV that cross-section has risen further, to 73. The sphere's plasmon needs ε₁ near −3.5 and a small ε₂.", "From 5.23 eV to 7.15 eV, ε₁ is negative for one polarisation and positive for another, and that is the widest of several such stretches. But to count as hyperbolic it has to be larger in size than ε₂ in both, and no such range is 0.05 eV wide. Within that stretch it comes nearest at 5.68 eV, where ε is −1.2 + 5.2i across c and 1.1 + 5.6i along c."]}, "run_times": {"this_property": ["r²SCAN single point with independent-particle optics (6 atoms, 576 k-points, 288-point k-mesh for the optics, 94 bands, k·p interpolation between the k-points): 51 s on 4 vCPUs (AMD EPYC)."]}}